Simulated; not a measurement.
{"formula": "Hf4C2PS", "space_group": "P-6m2", "property": "optical response and colour of a metal", "method": {"name": "r²SCAN", "program": "dft", "known_error": "In our tests on 21 metals, its reflectance near 633 nm missed the measured one by 4 percentage points in the median, but by 19 to 28 in copper, TiN and AuAl₂, and in an earlier test by 38 in VN."}, "notes": ["The spectrum is that of independent particles, without local fields or spin–orbit coupling. The free electrons' damping isn't calculated, but taken as 0.1 eV. The transitions between bands are smeared by 0.1 eV, and their lifetimes, which would smooth peaks and dips, are left out.", "A reflectance is a flat surface's at normal incidence, and the colour is that of its mirror reflection in daylight. They and ε are means over polarisations. The film is free-standing and has that mean ε, and the sunlight is AM1.5G. The sphere is far smaller than the wavelength, and a value for a range is a mean over photon energy. The dip is the lowest clear local minimum from 390 to 750 nm, and its place is only rough.", "The lowest plasmon is taken as the first energy at which ε₁ rises through zero with an ε₂ under 2, or under 5 if that zero is sharp. The strongest peak of energy loss can lie far higher. Over 8 eV ε₁ often grazes zero, so the plasmon can be many eV wide, and another zero could have counted. Its energy hasn't been tested against measurement."], "structure": {"cell": {"a": 3.398, "c": 12.011}, "sites": [["Hf", "2g", 0, 0, 0.3498], ["Hf", "2h", "1/3", "2/3", 0.146], ["C", "2i", "2/3", "1/3", 0.2513], ["P", "1a", 0, 0, 0], ["S", "1d", "1/3", "2/3", 0.5]], "relaxed_in": "r²SCAN", "starting_structure": "a calculated one from the Open Quantum Materials Database"}, "values": {"unscreened_plasma_energy_of_free_electrons_eV": 3.95, "least_unscreened_plasma_energy_over_polarisations_eV": 2.35, "polarisation_of_plasmon_and_onset": "across c", "lowest_plasmon_eV": 20.82, "interband_onset_eV": null, "reflectance_percent": {"450 nm": 38, "550 nm": 42, "633 nm": 52, "650 nm": 53}, "permittivity_at_633_nm": {"ε1": 0.54, "ε2": 15}, "dip_in_reflectance": {"wavelength_nm": 490, "reflectance_percent": 36}, "interband_ε2": {"0.5 eV": 8.9, "0.75 eV": 14, "1 eV": 19, "1.25 eV": 22, "1.5 eV": 21, "2 eV": 14, "3 eV": 15, "5 eV": 8.8}, "colour_CIELAB": {"L*": 72, "a*": 7, "b*": 6, "C*": 10}, "sunlight_absorbed_by_an_opaque_piece_percent": 50, "daylight_through_a_10_nm_film_percent": 37, "width_of_hyperbolic_range_eV": 0.08, "absorption_of_a_small_sphere_in_water_um2_per_um3": {"400 to 700 nm": 16, "700 to 1350 nm": 5.4}, "mean_interband_ε2_from_800_to_2500_nm": 18}, "ground_state": {"method": "r²SCAN", "program": "dft", "energy_above_hull_meV_per_atom": 22, "magnetic_order": "none"}, "notes_on_the_results": {"notes": ["The free electrons' plasma energy is 3.95 eV (4.5 across c and 2.4 along c). The plasmon is given for light polarised across c, where the crystal conducts best. That polarisation's ε₁ first rises through zero at 0.92 eV, but with an ε₂ of 22 that is too damped to count as a plasmon. The lowest zero that is sharp, or has little loss, is the plasmon at 20.82 eV.", "Up to 8 eV, the mean ε₂ of the transitions between bands has local peaks of 22 at 1.3 eV, 16 at 3.1 eV and 9.7 at 5.2 eV. For light polarised across c, the ε₂ of the transitions between bands is already over 1 at 0.3 eV, the lowest energy that is looked at, so no onset is given. A clear window, in which it stays under 1 just above the plasmon, is looked for only where the plasmon lies under 5 eV.", "At 633 nm, by axis, ε is −4.4 + 13i across c and 10 + 19i along c. Depending on the polarisation, it reflects 55% across c and 47% along c, a contrast of 7 points by the unrounded values.", "Between 0.5 and 5 eV, a small sphere of it in water absorbs with its most prominent peak at 2.37 eV, where its cross-section for each volume is 19 μm² per μm³ and ε is 0.62 + 8.4i for the polarisation that absorbs most. By 5 eV that cross-section has risen further, to 37. The sphere's plasmon needs ε₁ near −3.5 and a small ε₂.", "From 0.56 eV to 0.64 eV the crystal is hyperbolic: ε₁ is negative for one polarisation and positive for another, and in both larger in size than ε₂. The loss matters least at 0.59 eV, where ε is −31 + 23i across c and 11 + 8.9i along c. Its lower end is set by the positive ε₁, and just beyond it ε is 7.7 + 8.4i along c. Its upper end is set by the negative ε₁, and just beyond it ε is −21 + 22i across c."]}, "run_times": {"this_property": ["r²SCAN single point with independent-particle optics (8 atoms, 676 k-points, 120 bands, k·p interpolation between the k-points): 82 s on 4 vCPUs (AMD EPYC)."]}}